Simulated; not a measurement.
{"formula": "BaAg2SnGe", "space_group": "I4mm", "property": "relaxed structure and formation energy", "method": {"name": "r²SCAN", "program": "dft", "known_error": "On alloys and other crystals with few anions or none in our tests, it missed measured formation enthalpies by 0.05 eV per atom and volumes by 1.5% on average. Its competing phases and elements may have used any of our builds. Put on one zero, their energies agreed within 0.13 meV per atom in nine of ten, but about one magnetic run in fifty ended in another state."}, "notes": ["A learned potential took the relaxation's first steps, and DFT finished it. No distortion of lower symmetry was looked for, except any that an order of spins or orbitals brings, so the crystal may be unstable against one.", "The values with spin–orbit coupling rest on a further run, with no atom moved. All the others leave it out.", "The hull is built from a list of measured and predicted phases of these elements, in the same method. Most of those were relaxed by a learned potential and then loosely by DFT, which in a few left the potential's cell as it was.", "In our tests the cohesive energies of 22 transition metals missed by 0.4 eV per atom on average, and a compound carries its elements' errors in proportion.", "The states at the Fermi level are averaged over about 0.1 eV.", "The formation energy is relative to bcc Ba, fcc Ag, grey Sn and diamond Ge.", "Our list of phases has no other structure of this formula, so none was compared.", "r²SCAN puts grey tin, the reference for Sn, about 0.1 eV per atom too far below white tin, the metal (against the real difference in Mehl et al., arXiv:2010.07168). So a metal's formation energy can be about 0.1 eV too high for each Sn atom, as our fit to measured intermetallics also finds, with a wide scatter. That changes its energy above the hull only where elemental Sn is a competing phase."], "structure": {"cell": {"a": 4.733, "c": 11.143}, "sites": [["Ba", "2a", 0, 0, 0], ["Ag", "4b", 0, 0.5, 0.2394], ["Sn", "2a", 0, 0, 0.3775], ["Ge", "2a", 0, 0, 0.6214]], "relaxed_in": "r²SCAN", "before_relaxation": {"source": "a calculated one from the Open Quantum Materials Database", "space_group": "I4mm", "cell": {"a": 4.781, "c": 11.255}, "sites": [["Ba", "2a", 0, 0, 0], ["Ag", "4b", 0, 0.5, 0.24], ["Sn", "2a", 0, 0, 0.378], ["Ge", "2a", 0, 0, 0.6225]]}}, "values": {"formation_energy_eV_per_atom": -0.387, "energy_above_hull_meV_per_atom": 18, "cohesive_energy_eV_per_atom": 3.37, "band_gap_eV": 0.0, "states_at_fermi_level_per_eV_per_atom": 0.35, "unenhanced_sommerfeld_coefficient_mJ_per_K2_per_mol_of_atoms": 0.82, "density_g_per_cm3": 7.24, "volume_Å3_per_atom": 24.96, "magnetic_order": "none", "formation_energy_with_spin_orbit_eV_per_atom": -0.388, "band_gap_with_spin_orbit_eV": 0.0, "states_at_fermi_level_with_spin_orbit_per_eV_per_atom": 0.35, "dimensions_of_bonding": 3, "is_polar": true, "nearest_neighbours_Å": {"Ag–Ge": 2.71, "Sn–Ge": 2.72, "Ba–Ag": 3.57}, "neighbours": {"Ba": "8 Ag (4 at 3.57 and 4 at 3.75 Å), 4 Ge at 3.61 Å and 4 Sn at 3.61 Å [1 more Sn at 4.21 Å]", "Ag": "2 Ge at 2.71 Å, 2 Sn at 2.82 Å, 4 Ag at 3.35 Å and 4 Ba (2 at 3.57 and 2 at 3.75 Å)", "Sn": "1 Ge at 2.72 Å, 4 Ag at 2.82 Å and 4 Ba at 3.61 Å [1 more Ba at 4.21 Å]", "Ge": "4 Ag at 2.71 Å, 1 Sn at 2.72 Å and 4 Ba at 3.61 Å [1 more Ba at 4.22 Å]"}, "lowest_mixture_of_other_formulas": [{"formula": "BaAg2Sn2", "space_group": "I4/mmm", "share_of_atoms": 0.5, "formation_energy_eV_per_atom": -0.432, "structure_is_from": "the Materials Project"}, {"formula": "BaGe2", "space_group": "Pnma", "share_of_atoms": 0.3, "formation_energy_eV_per_atom": -0.631, "structure_is_from": "the Materials Project"}, {"formula": "Ag", "share_of_atoms": 0.2}], "energy_above_that_mixture_meV_per_atom": 18}, "notes_on_the_results": {"notes": ["No lower state came from starting with parallel spins."]}, "run_times": {"relaxation_and_ground_state": ["The learned potential PET-MAD, first guess at the structure, which DFT may not use (5 atoms): 16 s on 4 vCPUs (AMD EPYC).", "r²SCAN single point, 5 runs (5 atoms): from 7 s (75 k-points, spin-polarised) to 19 s (864 k-points) on 4 vCPUs (AMD EPYC), summing to 58 s.", "r²SCAN relaxation (5 atoms, 288 k-points, 4 steps): 14 s on 4 vCPUs (AMD EPYC).", "r²SCAN single point with band energies (5 atoms, 400 k-points, bands at 153 k-points): 28 s on 4 vCPUs (AMD EPYC).", "r²SCAN single point with density of states (5 atoms, 147 k-points, 1,176-point k-mesh for the density of states): 19 s on 4 vCPUs (AMD EPYC).", "r²SCAN+SOC single point with density of states (5 atoms, 147 k-points, 1,176-point k-mesh for the density of states): 19 s on 16 vCPUs (AMD EPYC).", "Together these used 14 vCPU-minutes."]}}